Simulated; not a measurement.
{"formula": "Li2AcUF8", "space_group": "I-4", "property": "magnetic ground state among collinear orders", "method": {"name": "r²SCAN+U (U = 1 eV on uranium)", "program": "dft", "known_error": "On oxides and halides of Ce and uranium we have tested it on only two measured magnets, which are too few to give its error."}, "notes": ["The moments are spins alone, and a site's is that within a sphere whose radius is about 0.4 of its atom's shortest bond.", "The values with spin–orbit coupling rest on a further run, with no atom moved and the spins started along c. All the others leave it out. A small change in an actinide's spin doesn't show that the coupling matters little.", "The moments on uranium are the spins alone, without the orbital moment, which opposes the spin and is usually as large or larger. The real moments on uranium, and their order, may be quite different, or they may vanish.", "In our tests on UO₂, CeO₂ and CeF₃, the gap in r²SCAN+U was about 1 to 3 eV too narrow (against the measured gaps in Chen and Kaltsoyannis, J. Phys. Chem. C 126, 11426, 2022; Lukens et al., Chemical Science, 2023; and Itoh et al., Journal of Luminescence, 2009).", "With spin–orbit coupling a gap in r²SCAN+U is usually too narrow, so it needn't be nearer the real one than the gap without."], "caution": "Some of these results are doubtful; see the notes after them.", "values": {"magnetic_order": "ferromagnetic", "kind_of_order_is_decided_in_this_method": false, "net_moment_μB_per_formula_unit": 3.0, "magnetisation_T": 0.21, "site_moments_μB": {"U": 2.53}, "with_spin_orbit": {"sizes_of_spin_moments_μB": {"U": 2.43}, "net_spin_moment_μB_per_formula_unit": 2.9}, "without_it_on_the_same_k_points": {"sizes_of_spin_moments_μB": {"U": 2.53}, "net_spin_moment_μB_per_formula_unit": 3.0}, "list_of_orders": [{"order": "parallel spins", "energy_meV_per_magnetic_atom": 0}, {"order": "spins opposed in none of the U–U pairs at 5.32 Å, none at 5.37 Å and all at 7.05 Å", "energy_meV_per_magnetic_atom": 0.0}, {"order": "spins opposed in none of the U–U pairs at 5.32 Å, all at 5.37 Å and half at 7.05 Å", "energy_meV_per_magnetic_atom": 0.1}, {"order": "spins opposed in all of the U–U pairs at 5.32 Å, all at 5.37 Å and half at 7.05 Å", "energy_meV_per_magnetic_atom": 0.1}]}, "structure": {"cell": {"a": 5.345, "c": 11.914}, "sites": [["Li", "2a", 0, 0, 0], ["Li", "2c", 0, 0.5, 0.25], ["Ac", "2b", 0, 0, 0.5], ["U", "2d", 0, 0.5, 0.75], ["F", "8g", 0.1388, 0.2705, 0.9188], ["F", "8g", 0.1524, 0.7711, 0.3263]], "relaxed_in": "r²SCAN+U (U = 1 eV on uranium)", "starting_structure": "a calculated one from the Alexandria database"}, "ground_state": {"method": "r²SCAN+U", "program": "dft", "energy_above_hull_meV_per_atom": 62}, "notes_on_the_results": {"notes": ["By their coarse meshes of k-points, the list's energies can be several meV off.", "The lowest orders that were compared lie within 1 meV per magnetic atom of each other, so in this method the crystal would order only below about 10 K, if at all, unless other pairs of spins couple more strongly.", "The magnetic order is undecided, since the lowest states are too close to rank with confidence. One of them has opposed spins and no net moment, and the values are for another.", "This is the lowest state found from seven collinear starts. The list's distances and energies, per U, are from rougher runs with fewer k-points, on the structure relaxed from parallel spins. With the full k-points, and relaxed only where that promised a gain, the best other state lies within 0.1 meV per U of it. The gap depends on the order: in r²SCAN+U and on the same k-points, another state, with opposed spins and no net moment, has a gap that is 0.08 eV wider. The list leaves out further states, from +0.1 up.", "An order of the f orbitals strains the crystal by up to 0.6% and shifts atoms by up to 0.04 Å, which is averaged out in the structure that is given. Before that averaging, U has 8 F at 2.39 to 2.49 Å.", "The electrons with a U may settle in several states, and this is the lowest that a search found in this cell. The orbitals with a U have less symmetry than the starting structure, and the atoms were free to follow. A run that starts from free atoms' orbitals, with high parallel spins, ends instead in a metal. That lies 55 meV per atom above the lowest state that a search of the orbitals finds, with both on a starting guess that a learned potential had relaxed and DFT hadn't."]}}